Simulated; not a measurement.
{"formula": "V4Fe3Co", "space_group": "P4/mmm", "property": "magnetic ground state among collinear orders", "method": {"name": "r²SCAN", "program": "dft", "known_error": "On metals of V to Ni other than oxides and halides in our tests, it told rightly whether a magnet has a net moment or is an antiferromagnet in 82 of 96, made strong magnets' net moments 14% too large on average, and gave moments to 13 of 22 that have no magnetic order. Its competing phases and elements may have used any of our builds. Put on one zero, their energies agreed within 0.13 meV per atom in nine of ten, but about one magnetic run in fifty ended in another state."}, "notes": ["The moments are spins alone, and a site's is that within a sphere whose radius is about 0.4 of its atom's shortest bond.", "A label such as V1 counts that element's sites, in the structure's order.", "The polarisation is averaged over about 0.1 eV.", "Moments that are too large can reverse the polarisation's sign, as they do in iron.", "r²SCAN puts the magnetic metals Cr, Fe and Co too low in energy beside many of their compounds, so one that has been made can seem unstable, most of all where that element is among its competing phases.", "In our tests r²SCAN made most magnetic metals' net moments too large, a few by over half. A weak moment can be several times too large, and even a large one may not be real."], "caution": "Some of these results are doubtful; see the notes after them.", "values": {"magnetic_order": "ferrimagnetic", "kind_of_order_is_decided_in_this_method": true, "net_moment_μB_per_formula_unit": 0.1, "magnetisation_T": 0.011, "site_moments_μB": {"V1": -1.22, "V2": -0.95, "Fe1": 2.4, "Fe2": 2.24, "Co": -1.41}, "spin_polarisation_at_fermi_level_percent": 7, "list_of_orders": [{"order": "the ground state's order (spins opposed in all of the Fe2–V1 pairs at 2.51 Å, all of the Fe1–V1 pairs at 2.53 Å, all of the Fe2–V2 pairs at 2.53 Å, all of the Co–Fe2 pairs at 2.91 Å and none of the Fe1–Fe2 pairs at 2.91 Å)", "energy_meV_per_magnetic_atom": -4.7}, {"order": "spins opposed in all of the Fe2–V1 pairs at 2.51 Å, all of the Fe1–V1 pairs at 2.53 Å, none of the Co–Fe2 pairs at 2.91 Å and none of the Fe1–Fe2 pairs at 2.91 Å (1.2 μB on only half of the V)", "energy_meV_per_magnetic_atom": 0}, {"order": "spins opposed in all of the Fe2–V1 pairs at 2.51 Å, all of the Fe1–V1 pairs at 2.53 Å, all of the Fe2–V2 pairs at 2.53 Å, half of the Co–Fe2 pairs at 2.91 Å and none of the Fe1–Fe2 pairs at 2.91 Å (1.0 to 1.2 μB on only 3/4 of the V)", "energy_meV_per_magnetic_atom": 1.5}]}, "structure": {"cell": {"a": 2.922, "c": 11.596}, "sites": [["V", "2g", 0, 0, 0.1262], ["V", "2g", 0, 0, 0.3773], ["Fe", "1c", 0.5, 0.5, 0], ["Fe", "2h", 0.5, 0.5, 0.2552], ["Co", "1d", 0.5, 0.5, 0.5]], "relaxed_in": "r²SCAN", "starting_structure": "a calculated one from the Alexandria database"}, "ground_state": {"method": "r²SCAN", "program": "dft", "energy_above_hull_meV_per_atom": 80}, "notes_on_the_results": {"notes": ["By their coarse meshes of k-points, the list's energies can be several meV off.", "Spins are opposed in all of the Fe2–V2 pairs at 2.50 Å and in none of the Co–V2 pairs at 2.51 Å.", "This is the lowest state found from 79 collinear starts. The list's distances and energies, per V or Fe or Co atom, are from rougher runs with fewer k-points, on the structure relaxed from parallel spins. With the two compared states relaxed and with the full k-points, this state lies 10.0 meV per V or Fe or Co atom below the state that parallel spins led to. Some spins of a parallel start turned over by themselves, so there is no relaxed parallel state to compare with. The list leaves out further states, from +24 up."]}}